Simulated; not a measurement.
{"formula": "Rb3K3ZnF8", "space_group": "R-3m", "property": "relaxed structure and formation energy", "method": {"name": "r²SCAN", "program": "dft", "known_error": "On oxides and halides in our tests, it missed measured formation enthalpies by 0.07 eV per atom and volumes by 1% on average. Its competing phases and elements may have used any of our builds. Put on one zero, their energies agreed within 0.13 meV per atom in nine of ten, but about one magnetic run in fifty ended in another state."}, "notes": ["A learned potential took the relaxation's first steps, and DFT finished it. No distortion of lower symmetry was looked for, except any that an order of spins or orbitals brings, so the crystal may be unstable against one.", "The hull is built from a list of measured and predicted phases of these elements, in the same method. Most of those were relaxed by a learned potential and then loosely by DFT, which in a few left the potential's cell as it was.", "A label such as F1 counts that element's sites, in the structure's order.", "The formation energy is relative to bcc Rb, bcc K, hcp Zn and F₂ molecules.", "Our list of phases has no other structure of this formula, so none was compared.", "The gap of a halide in r²SCAN is typically 25 to 35% too narrow, by our tests."], "values": {"formation_energy_eV_per_atom": -2.845, "energy_above_hull_meV_per_atom": 42, "cohesive_energy_eV_per_atom": 3.73, "band_gap_eV": 5.02, "gap_is_direct": false, "least_direct_gap_eV": 5.06, "density_g_per_cm3": 3.22, "volume_Å3_per_atom": 20.3, "magnetic_order": "none", "dimensions_of_bonding": 3, "is_polar": false, "nearest_neighbours_Å": {"Zn–F": 2.08, "K–F": 2.61, "Rb–F": 2.74}, "neighbours": {"Rb": "6 F (2 at 2.74 and 4 at 2.79 Å)", "K": "6 F (2 at 2.61 and 4 at 2.68 Å) [KF₆ octahedron, angles 66 to 114°]", "Zn": "6 F at 2.08 Å [ZnF₆ octahedron]", "F1": "3 K at 2.61 Å and 3 Rb at 2.74 Å", "F2": "1 Zn at 2.08 Å, 2 K at 2.68 Å and 2 Rb at 2.79 Å"}, "shortest_distances_of_other_pairs_Å": {"Rb–Rb": 3.73, "K–K": 3.73, "K–Zn": 3.73, "Rb–K": 3.82, "Rb–Zn": 3.82}, "lowest_mixture_of_other_formulas": [{"formula": "Rb2ZnF4", "space_group": "I4/mmm", "share_of_atoms": 0.467, "formation_energy_eV_per_atom": -2.856, "structure_is_from": "the Materials Project"}, {"formula": "KF", "space_group": "Fm-3m", "share_of_atoms": 0.4, "formation_energy_eV_per_atom": -2.929, "structure_is_from": "the Materials Project"}, {"formula": "RbF", "space_group": "Fm-3m", "share_of_atoms": 0.133, "formation_energy_eV_per_atom": -2.87, "structure_is_from": "the Materials Project"}], "energy_above_that_mixture_meV_per_atom": 42}, "structure": {"cell": {"a": 7.464, "c": 18.934}, "sites": [["Rb", "9d", 0.5, 0, 0.5], ["K", "9e", 0.5, 0, 0], ["Zn", "3a", 0, 0, 0], ["F", "6c", 0, 0, 0.2557], ["F", "18h", 0.1325, 0.8675, 0.0625]], "relaxed_in": "r²SCAN", "before_relaxation": {"source": "a calculated one from the Alexandria database", "space_group": "R-3m", "cell": {"a": 7.602, "c": 19.177}, "sites": [["Rb", "9d", 0.5, 0, 0.5], ["K", "9e", 0.5, 0, 0], ["Zn", "3a", 0, 0, 0], ["F", "6c", 0, 0, 0.2553], ["F", "18h", 0.1331, 0.8669, 0.0631]]}}, "notes_on_the_results": {"notes": ["No moments survive from a start with parallel spins.", "The band gap is indirect, from the zone-boundary point k = (0, 0, 1.5) to Γ. The least direct gap lies at Γ. Here k is in the reciprocal axes of the conventional cell."]}, "run_times": {"relaxation_and_ground_state": ["The learned potential PET-MAD, first guess at the structure, which DFT may not use (15 atoms): 14 s on 4 vCPUs (AMD EPYC).", "r²SCAN single point, 2 runs (15 atoms): 11 s (3×3×3 k-mesh, spin-polarised) and 23 s (5×5×5 k-mesh) on 4 vCPUs (Intel Xeon).", "r²SCAN relaxation (15 atoms, 3×3×3 k-mesh, 4 steps): 11 s on 4 vCPUs (Intel Xeon).", "r²SCAN single point with band energies, 2 runs (15 atoms, 3×3×3 k-mesh): 11 s (bands at 18 k-points) and 13 s (bands at 33 k-points) on 4 vCPUs (Intel Xeon).", "Together these used 5.5 vCPU-minutes."]}}